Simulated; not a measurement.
{"formula": "LiBeInBr4", "space_group": "P2_1/m", "property": "refractive index and optical absorption", "method": {"name": "r²SCAN+rVV10 by independent particles, moved to HSE06's gap, without excitons, local fields, phonons or spin–orbit coupling", "program": "dft", "known_error": "In our tests on 54 crystals with direct gaps over 1.2 eV, it missed the refractive index measured below the gap by 3% on average, while Abbe numbers were about a quarter too high, and absorption near the edge was often only half the measured."}, "notes": ["The onsets rest on HSE06's gap, which is too narrow in such halides, and leave out excitons, which lower a real edge and so take back part of that error. In our tests on five, that gap lay from 1.5 eV under the measured edge of absorption to 0.3 above it.", "Coordinates of k are in the reciprocal axes of the conventional cell.", "The remaining notes are on the crystal's structure and ground state.", "The gap of a halide in r²SCAN+rVV10 is typically 25 to 35% too narrow, by our tests."], "caution": "Some of these results are doubtful; see the notes after them.", "structure": {"cell": {"a": 6.213, "b": 7.197, "c": 8.752, "beta": 107.89}, "sites": [["Li", "2e", 0.2233, 0.25, 0.3835], ["Be", "2e", 0.6923, 0.25, 0.3129], ["In", "2e", 0.2703, 0.25, 0.9196], ["Br", "2e", 0.8606, 0.25, 0.1246], ["Br", "2e", 0.9487, 0.25, 0.5462], ["Br", "4f", 0.468, 0.0083, 0.2788]], "relaxed_in": "r²SCAN+rVV10", "starting_structure": "a calculated one from the Alexandria database"}, "values": {"refractive_index_at_long_wavelengths": 1.99, "electronic_permittivity": 3.96, "refractive_index_at_589_nm": 2.06, "refractive_index_at_589_nm_by_polarisation": {"at 7° from a": 2.03, "along b": 2.04, "nearly perpendicular to the ab plane": 2.1}, "birefringence_at_long_wavelengths": 0.061, "birefringence_at_589_nm": 0.072, "abbe_number": 20, "onset_of_direct_absorption_at_1_per_μm_eV": 4.48, "onset_above_band_gap_eV": 0.3, "onset_of_direct_absorption_at_10_per_μm_eV": 4.59, "direct_absorption_at_589_nm_per_μm": 0, "efficiency_of_an_ideal_solar_cell_0.5_μm_thick_by_direct_absorption_percent": 0.0}, "ground_state": {"method": "r²SCAN+rVV10", "program": "dft", "energy_above_hull_meV_per_atom": 34, "magnetic_order": "none"}, "notes_on_the_results": {"notes": ["Every transition is moved up by 0.51 eV, which makes the least direct gap 4.48 eV, as in HSE06. The band gap in HSE06 is 4.17 eV, and without phonons nothing is absorbed between the two.", "The transition across r²SCAN+rVV10's least direct gap, at a point near k = (0.11, 0.4, 0.33), is weak: its Kane energy 2|p|²/m is 0.67 eV, as a mean over polarisations. The first transition at that point whose mean Kane energy is 1 eV or more lies 0.18 eV higher.", "Some polarisation reaches 1 per μm at 4.48 eV, and at 4.60 eV all of them do, a spread of 0.12 eV. The first polarisation lies at 48° from c and the last at 33° from a, 87° apart.", "Up to 11 eV, the mean ε₂, smoothed by 0.1 eV, has peaks of 6.9 at 5.8 eV and 4.8 at 9.6 eV.", "Spin–orbit coupling, which is left out, narrows the band gap by 0.06 eV, and may move the onsets by as much.", "The remaining notes are on the crystal's structure and ground state.", "The crystal's relaxation moved far from the starting structure."]}, "run_times": {"this_property": ["HSE06 single point with band energies (14 atoms, 18 k-points, bands at 10 k-points): 27 s on 16 vCPUs (Intel Xeon).", "r²SCAN+rVV10 single point with independent-particle optics (14 atoms, 48 k-points, 24-point k-mesh for the optics, 114 bands, k·p interpolation between the k-points): 74 s on 4 vCPUs (Intel Xeon).", "r²SCAN+rVV10 single point with independent-particle optics (14 atoms, 48 k-points, 1 k-point for the optics, 34 empty bands): 39 s on 4 vCPUs (Intel Xeon).", "Together these used 15 vCPU-minutes."]}}